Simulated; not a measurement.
{"formula": "C12H16CaK2N12O16", "space_group": "C2/m", "property": "point defect", "of": {"defect": "N on O's site", "site": ["O", "8j", 0.1997, 0.1476, 0.676]}, "method": {"name": "r²SCAN+rVV10 supercell at one k-point, searched from several starting structures in PBEsol, relaxed in VASP, given its energies by single points in our DFT code, corrected for its size, and set against HSE06's band edges", "program": "VASP 6.6.1 for the supercells' structures, with our DFT code for their energies, our DFT code for the band edges and the permittivity, and pydefect 0.10.1 for the correction", "known_error": "This sort of defect wasn't checked systematically, but donors' levels deeper than 0.1 eV were 0.4 eV from measured ones on average, and anion vacancies' 0.6 eV; formation energies were 0.5 eV off for Schottky and Frenkel pairs, nearly all in halides, and a like calculation of neutral oxygen vacancies was 0.8 eV off. All those tests but the oxygen vacancies' had VASP's energies for the supercells, and not our DFT code's. The cells weren't relaxed again in our DFT code, which would usually change the energies only slightly. A capture's relaxation and emission peak are more sensitive to that."}, "notes": ["The remaining notes are on the crystal's structure and ground state.", "The gap in r²SCAN+rVV10 is typically 20 to 30% too narrow, by our tests."], "caution": "Some of these results are doubtful; see the notes after them.", "values": {"host_band_gap_eV": 6.2, "stable_charges": [1, 0, -1], "transition_levels": [{"charges": "+1/0", "above_valence_band_eV": 1.87, "below_conduction_band_eV": 4.33}, {"charges": "0/-1", "above_valence_band_eV": 2.32, "below_conduction_band_eV": 3.88}], "formation_energy_with_fermi_level_at_valence_band_top_eV": {"+1": null, "0": 2.2, "-1": 4.52}, "formation_energy_with_fermi_level_in_mid_gap_eV": 1.42, "growth_for_these_energies": {"chemical_potentials_from_elements_at_0_K_eV": {"N": -0.01, "O": -2.25}, "in_equilibrium_with": ["elemental C", "solid C₃H₃O₃N₃ from the Materials Project", "solid NH₄CH₂O₂N from the Materials Project", "solid KC₃H₂O₃N₃·H₂O", "solid K₂C₃O₃N₃H"]}, "unpaired_electrons": {"+1": null, "0": 1, "-1": 0}, "capture_of_a_carrier": {"charge_before": 0, "captures": "electron", "zero_phonon_line_eV": 3.88, "relaxation_energy_eV": null, "mean_phonon_energy_meV": null, "huang_rhys_factor": null, "classical_barrier_to_nonradiative_capture_eV": null, "emission_peak_if_radiative_eV": null, "emission_width_at_300_K_eV": null}}, "structure": {"cell": {"a": 10.487, "b": 16.267, "c": 6.841, "beta": 97.97}, "sites": [["K", "4i", 0.3602, 0, 0.2213], ["Ca", "2a", 0, 0, 0], ["C", "4g", 0, 0.3208, 0], ["C", "4h", 0, 0.3141, 0.5], ["C", "8j", 0.1024, 0.1832, 0.5909], ["C", "8j", 0.1032, 0.1901, 0.0906], ["O", "4g", 0, 0.3962, 0], ["O", "4h", 0, 0.3894, 0.5], ["O", "4i", 0.1058, 0, 0.3318], ["O", "4i", 0.1923, 0, 0.8579], ["O", "8j", 0.1997, 0.1476, 0.676], ["O", "8j", 0.1999, 0.1538, 0.1748], ["N", "4g", 0, 0.1489, 0], ["N", "4h", 0, 0.1414, 0.5], ["N", "8j", 0.1009, 0.2681, 0.59], ["N", "8j", 0.1005, 0.2751, 0.0911], ["H", "8j", 0.0753, 0.0482, 0.398], ["H", "8j", 0.1787, 0.2986, 0.6681], ["H", "8j", 0.1776, 0.306, 0.1687], ["H", "8j", 0.2018, 0.0487, 0.7766]], "relaxed_in": "r²SCAN+rVV10", "starting_structure": "a measured one from the Crystallography Open Database"}, "ground_state": {"method": "r²SCAN+rVV10", "program": "our DFT code", "energy_above_hull_meV_per_atom": 6, "magnetic_order": "none"}, "notes_on_the_results": {"notes": ["Charges from +1 to −1 were calculated, in a supercell of 118 atoms whose images lie 10.5 Å apart. There, at one mean-value k-point, away from Γ, VASP relaxed 14 defect structures with PBEsol, and then, with r²SCAN+rVV10, the best at each charge that the defect held. A relaxation stops, often at its first step in the second functional, once it is predicted to gain under 4 meV more in the first or 8 meV in the second, and that gain is counted. One that runs out of steps may have up to 50 meV left. The size correction (after Kumagai and Oba) uses a static permittivity of 4.0 to 9.0 by axis. Of three sites it is on the one that is lowest at a charge of −1, by 1.22 and 1.41 eV in PBEsol. Its other charges were started only there, and on another site its levels may differ. Of the six sites that O has, only three were calculated.", "Aligned by the mean electrostatic potential, HSE06's valence-band top lies 0.70 eV below r²SCAN+rVV10's, and its conduction-band bottom 0.47 eV above r²SCAN+rVV10's, whose gap is 5.03 eV with the supercell's settings. Unless it is said below, a deep level stays put while those edges move, so its depth changes by that edge's shift.", "The formation energies and levels are from single points in our DFT code with r²SCAN+rVV10, at the same k-point, on the structures that VASP relaxed: the perfect cell's and the defect's at charges of +1, 0 and −1. The elements' energies are our DFT code's too, as the chemical potentials are. The structures, the spins, the orbitals that decide which states count and the relaxation that follows a capture are VASP's. So are r²SCAN's own gap and band edges above, and the energy by which the perfect crystal traps a carrier, which therefore compares only roughly with the energies here.", "At a charge of −1, it has 1 H at 1.04 Å and 1 C at 1.28 Å, where O had 1 C at 1.25 Å, and one H atom has moved 0.8 Å towards the defect's site. At a charge of 0, with one unpaired electron and 75% of the atoms' spin on one N, it has 1 C at 1.29 Å, where O had 1 C at 1.25 Å. At a charge of +1, it has 1 H at 1.03 Å and 1 C at 1.38 Å, where O had 1 C at 1.25 Å, and lies 0.4 Å off the site, and 2 H atoms have moved 1.5 to 2.0 Å off their sites.", "By these energies the crystal can't form from H₂, N₂ and O₂ at 1000 K and 1 bar (−0.71 eV for H, −1.03 eV for N and −1.10 eV for O), so, of the growths that its competing phases allow, the one that needs the least of those gases is taken, whether or not it is the best. These energies put the crystal 4 meV per atom above its competing phases of other formulas, which is within the functional's error, so it is taken as level with them, which narrows the chemical potentials' range or fixes them.", "At a charge of 0 the defect can capture an electron from the conduction-band bottom, which frees 3.88 eV. The energy that the atoms then give to phonons is too sensitive to the small forces that were left on the initial structure, so it isn't given, and nor is what follows from it. Any error in HSE06's gap passes into these energies. The electron is taken from its band's edge, though by this method it first traps itself in this crystal, by 0.90 eV, which would lower the zero-phonon line by as much.", "With the Fermi level less than 1.68 eV below the conduction-band bottom its energy is below zero, so it would form until it had pushed the Fermi level back.", "Only the nearest neighbours are listed, so longer bonds may be left out. HSE06 often makes so wide a gap too narrow, by a few tenths of an eV or, in the widest, by over 2 eV, so levels may lie further from one edge or both than is given, and one just inside the true gap may be missed. The edges' error also passes into the formation energies of charged states, and of those with a shallow or localised carrier.", "With two or more holes, this defect may have a lower structure than the search found, since the atoms around it can then bond or move in more ways than were tried. So the values that this is likeliest to change aren't given, and the others are for the structures that were found."]}, "run_times": {"this_property": ["Our DFT code, r²SCAN single point, 2 runs (59 atoms): 14 s (24 k-points) and 21 s (80 k-points) on 16 vCPUs (AMD EPYC).", "Our DFT code, r²SCAN single point with band energies, 3 runs (59 atoms): from 17 s (24 k-points, bands at 32 k-points) to 23 s (36 k-points, bands at 4 k-points) on 16 vCPUs, summing to 62 s.", "Our DFT code, HSE06 single point with band energies (59 atoms, 12 k-points, bands at 3 k-points): 5.1 min on 16 vCPUs (Intel Xeon).", "Our DFT code, r²SCAN DFPT Γ-point phonons, permittivity and Born charges with their ground state (59 atoms, 24 k-points, further k-points of its own for the field's response): 4.2 min on 16 vCPUs (Intel Xeon).", "pydefect, finite-size charge corrections, 17 runs: 2 to 5 s each on 4 vCPUs, summing to 48 s.", "Our DFT code, r²SCAN+rVV10 single point, 4 runs (118 atoms, 1 k-point): from 27 s (charged cell) to 36 s (spin-polarised) on 4 vCPUs (Intel Xeon), summing to 2.0 min.", "Our DFT code, r²SCAN+rVV10 single point with band energies (59 atoms, 36 k-points, bands at 4 k-points): 53 s on 4 vCPUs (Intel Xeon).", "Its runs, timed or not, include those on the perfect crystal, and any on an element, but not those behind its hull of competing phases."]}}